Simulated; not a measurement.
{"formula": "TiTaWIr", "space_group": "F-43m", "property": "plasma frequency and Fermi velocity", "method": {"name": "r²SCAN", "program": "The DFT code and BoltzTraP2 26.3.1", "known_error": "In our tests on 28 metals, its plasma frequencies missed the measured ones by 13% in the median and were mostly too high, most of all in the magnets Fe and FeSn, at 1.7 and 2.6 times the measured."}, "notes": ["BoltzTraP2 interpolated the bands from 4735 irreducible k-points. The sums over the Fermi surface are at 300 K, without spin–orbit coupling. The plasma frequency is Drude's, unscreened. All electrons are taken to have one mean free path λ, which isn't calculated. Correlations that make electrons heavier are left out."], "structure": {"cell": {"a": 6.32}, "sites": [["Ti", "4a", 0, 0, 0], ["Ta", "4b", 0.5, 0.5, 0.5], ["W", "4c", 0.25, 0.25, 0.25], ["Ir", "4d", 0.75, 0.75, 0.75]], "relaxed_in": "r²SCAN", "starting_structure": "a calculated one from the Alexandria database"}, "values": {"plasma_frequency_eV": 3.17, "rms_fermi_velocity_1e5_m_per_s": 5.52, "resistivity_times_mean_free_path_1e-16_ohm_m2": 28.9}, "ground_state": {"method": "r²SCAN", "program": "dft", "energy_above_hull_meV_per_atom": 38, "magnetic_order": "none"}, "notes_on_the_results": {"notes": ["On their own k-mesh, these sums have 0.20 states per eV and atom at the Fermi level.", "The remaining notes are on the crystal's structure and ground state.", "Spin–orbit coupling takes the ground state's density of states at the Fermi level from 0.21 to 0.13 per eV per atom."]}, "run_times": {"this_property": ["r²SCAN single point with band energies, 9 runs (4 atoms, 9×9×9 k-mesh): from 7 s (bands at 56 k-points) to 20 s (bands at 320 k-points) on 4 vCPUs (AMD EPYC), summing to 2.1 min.", "r²SCAN single point with band energies, 3 runs (4 atoms, 9×9×9 k-mesh): from 12 s (bands at 1,771 k-points) to 15 s (bands at 2,367 k-points) on 16 vCPUs (AMD EPYC), summing to 41 s.", "BoltzTraP2, band interpolation and Boltzmann transport, 5 runs (4 atoms, 4 bands): from 6 s (56 irreducible k-points) to 54 s (1,771 irreducible k-points) on 4 vCPUs (AMD EPYC), summing to 90 s.", "BoltzTraP2, band interpolation and Boltzmann transport (4 atoms, 4 bands, 4,735 irreducible k-points): 3.6 min on 32 vCPUs (AMD EPYC).", "Together these used 2.4 vCPU-hours."]}}